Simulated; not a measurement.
{"formula": "CdInPSe", "space_group": "R3m", "property": "electronic permittivity and Born charges", "method": {"name": "HSE06 perturbation theory, with the ions held, on the structure from r²SCAN+rVV10", "program": "dft", "known_error": "In our tests of HSE06 on 19 crystals without moments, the electronic permittivity was typically 2% from the measured one, and at worst 35% too low."}, "notes": ["Those differ slightly, which adds to the error of any difference between the runs, and can by itself fail a check.", "The indices and the reflectance, at normal incidence, hold well below the gap and above the vibrations, and the polarisability is by Clausius and Mossotti's relation. A single permittivity is a mean over directions, and the single index and the reflectance follow from the mean electronic permittivity. The principal indices are listed lowest first, and the birefringence is their spread.", "Tensors have x along a and y in the plane of a and b, and a Born tensor is that of the atom at its site's listed position, with a row for each direction of the field.", "The structure's stability wasn't tested in HSE06."], "caution": "Some of these results are doubtful; see the notes after them.", "values": {"electronic_permittivity": 7.64, "refractive_index": 2.76, "principal_refractive_indices": [2.749, 2.771, 2.771], "birefringence": 0.023, "reflectance_below_the_gap": 0.22, "electronic_polarisability_Å3_per_formula_unit": 17.6, "electronic_permittivity_tensor": [[7.68, 0, 0], [0, 7.68, 0], [0, 0, 7.56]], "born_charges_e": [{"site": "Cd", "mean": 2.13, "tensor": [[2.07, 0, 0], [0, 2.07, 0], [0, 0, 2.25]]}, {"site": "In", "mean": 2.69, "tensor": [[2.71, 0, 0], [0, 2.71, 0], [0, 0, 2.66]]}, {"site": "P", "mean": -2.43, "tensor": [[-2.65, 0, 0], [0, -2.65, 0], [0, 0, -2.0]]}, {"site": "Se", "mean": -2.39, "tensor": [[-2.13, 0, 0], [0, -2.13, 0], [0, 0, -2.91]]}]}, "structure": {"cell": {"a": 4.211, "c": 20.953}, "sites": [["Cd", "3a", 0, 0, 0], ["In", "3a", 0, 0, 0.4903], ["P", "3a", 0, 0, 0.1207], ["Se", "3a", 0, 0, 0.6165]], "relaxed_in": "r²SCAN+rVV10", "starting_structure": "a calculated one, made by putting other elements into a structure from the Materials Project or the Crystallography Open Database and relaxing it with the learned potential PET-OMat"}, "ground_state": {"method": "r²SCAN+rVV10", "program": "dft", "energy_above_hull_meV_per_atom": 18, "magnetic_order": "none"}, "notes_on_the_results": {"notes": ["Where the gap without exact exchange is narrow or closed, as it is here, HSE06's electronic permittivity can be far off.", "The remaining notes are on the crystal's structure and ground state.", "At its size, the gap in r²SCAN+rVV10 is typically 20 to 40% too narrow, by our tests, and can be under half the real one."]}, "run_times": {"this_property": ["HSE06 single point (4 atoms, 108 k-points): 13 s on 16 vCPUs (AMD EPYC).", "HSE06 DFPT permittivity and Born charges with their ground state (4 atoms, 108 k-points): 3.4 min on 16 vCPUs (AMD EPYC).", "HSE06 DFPT permittivity and Born charges with their ground state (4 atoms, 256 k-points, 864-point k-mesh for the field's response in a reduced basis, 2,048-point k-mesh for the sum of the electric susceptibility, 3×3×3 k-mesh for the exact exchange in that response): 6.8 min on 32 vCPUs (AMD EPYC).", "r²SCAN DFPT permittivity and Born charges with their ground state (4 atoms, 108 k-points): 47 s on 4 vCPUs (AMD EPYC).", "r²SCAN DFPT permittivity and Born charges with their ground state (4 atoms, 242 k-points, 1,323-point k-mesh for the density and further k-points of its own for the field's response): 1.7 min on 4 vCPUs (AMD EPYC).", "Together these used 4.7 vCPU-hours."]}}